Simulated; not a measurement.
{"formula": "C8H8B2F4", "space_group": "P2_1/c", "property": "effective masses", "method": {"name": "r²SCAN+rVV10 without spin–orbit coupling or phonons, as the bare bands' conductivity masses, averaged over each edge's carriers at 300 K", "program": "The DFT code and BoltzTraP2 26.3.1"}, "notes": ["A carrier's mass is the harmonic mean over directions.", "The distance to the next band is the least at one k-point, among the states within 0.1 eV of the edge.", "Values are capped at 50 mₑ. A heavier mass is only rough, and the interpolation's noise can make it far too light.", "Coordinates of k are in the reciprocal axes of the conventional cell.", "The remaining notes are on the crystal's structure and ground state.", "In a crystal of molecules, the gap in r²SCAN+rVV10 was typically 35 to 45% narrower than by G₀W₀ in our tests."], "caution": "Some of these results are doubtful; see the notes after them.", "values": {"electron_mass_mₑ": 2.9, "electron_masses_by_direction_mₑ": {"along b": 1.8, "at 2° from c": 2.4, "at 2° from the normal to the bc plane": 32}, "electron_density_of_states_mass_mₑ": 3.8, "effective_density_of_conduction_states_at_300_K_per_cm3": 1.8e+20, "conduction_bottom_at": "zone-boundary point k = (0.5, 0, 0)", "distance_to_the_next_conduction_band_eV": 0.0, "hole_mass_mₑ": 4.9, "hole_masses_by_direction_mₑ": {"at 20° from [101]": 2.9, "along b": 3.9, "at 22° from [10−1]": "over 50"}, "hole_density_of_states_mass_mₑ": 7.0, "effective_density_of_valence_states_at_300_K_per_cm3": 4.6e+20, "valence_top_at": "zone-boundary point k = (0.5, 0, 0)", "distance_to_the_next_valence_band_eV": 0.0}, "structure": {"cell": {"a": 6.247, "b": 4.76, "c": 14.021, "beta": 101.85}, "sites": [["C", "4e", 0.008, 0.2142, 0.4316], ["C", "4e", 0.1874, 0.5616, 0.0737], ["C", "4e", 0.1898, 0.1491, 0.5051], ["C", "4e", 0.3896, 0.6209, 0.149], ["H", "4e", 0.3401, 0.2327, 0.0087], ["H", "4e", 0.3605, 0.5965, 0.2226], ["H", "4e", 0.4441, 0.6628, 0.6435], ["H", "4e", 0.4777, 0.5189, 0.8595], ["B", "4e", 0.0346, 0.0428, 0.8616], ["F", "4e", 0.1191, 0.0409, 0.2131], ["F", "4e", 0.2225, 0.597, 0.3737]], "relaxed_in": "r²SCAN+rVV10", "starting_structure": "a measured one from the Crystallography Open Database"}, "ground_state": {"method": "r²SCAN+rVV10", "program": "dft", "energy_above_hull_meV_per_atom": 71, "magnetic_order": "none"}, "notes_on_the_results": {"notes": ["Holes, whose edge lies at the zone-boundary point k = (0.5, 0, 0): 2.85 mₑ at 20° from [101], 3.89 along b and 160 at 22° from [10−1], with a harmonic mean of 4.89. Their density-of-states mass, with all bands and valleys, is 6.96 mₑ. At the edge's own wavevector, the next band lies 0.14 eV lower. Among the states within 0.1 eV of the edge, that vertical distance falls to zero.", "The remaining notes are on the crystal's structure and ground state.", "Its volume ends 8% smaller than in the measured structure from which it began. The calculation leaves out thermal and zero-point expansion."], "on_the_method": {"known_error": "We have no test on crystals of molecules or on bands as narrow as its holes', whose masses depend strongly on the functional, and whose real carriers often hop as small polarons."}}, "run_times": {"this_property": ["r²SCAN+rVV10 single point with band energies, 5 runs (44 atoms, 24 k-points): from 16 s (bands at 45 k-points) to 53 s (bands at 320 k-points) on 16 vCPUs (Intel Xeon), summing to 3.5 min.", "BoltzTraP2, band interpolation and Boltzmann transport (44 atoms, 6 bands, 476 irreducible k-points): 4 s on 4 vCPUs (Intel Xeon).", "Together these used 57 vCPU-minutes."]}}